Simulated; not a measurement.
{"formula": "Ni12IrPt3", "space_group": "P4/mmm", "property": "Bader charges", "method": {"name": "r²SCAN, with Bader's analysis of the density", "program": "our DFT code", "known_error": "In our tests on over 100 crystals, our DFT code's and VASP's mean charges of an element differed by 0.01 e in the median, and by about 0.3 e at most, in perchlorates, where our DFT code's match a calculation with all the electrons."}, "notes": ["Sites are numbered by element in the order of the structure's list, and are given only where an element's atoms differ by 0.05 e or more.", "A Bader charge is not an oxidation state: in a salt it's usually smaller, and in an alloy it also counts how the atoms share the space.", "Our own script averages the atoms' charges, and gives any maximum of the density on a bond between two like atoms of a non-metal or metalloid to those atoms.", "Electrons between the atoms, as in an electride, count as an atom's unless the density has a maximum there.", "The values leave out spin–orbit coupling.", "The remaining notes are on the crystal's structure and ground state.", "The magnetic orders were compared without spin–orbit coupling, which is strong on Ir, and can change which is lowest.", "r²SCAN can give a metal moments that are too large, or that the real one lacks, and can choose the wrong order."], "structure": {"cell": {"a": 3.617, "c": 14.479}, "sites": [["Ni", "1a", 0, 0, 0], ["Ni", "1b", 0, 0, 0.5], ["Ni", "2g", 0, 0, 0.2481], ["Ni", "4i", 0, 0.5, 0.1227], ["Ni", "4i", 0, 0.5, 0.3745], ["Ir", "1c", 0.5, 0.5, 0], ["Pt", "1d", 0.5, 0.5, 0.5], ["Pt", "2h", 0.5, 0.5, 0.25]], "relaxed_in": "r²SCAN", "starting_structure": "a calculated one from the Alexandria database"}, "values": {"mean_charges_e": {"Ni": 0.22, "Ir": -0.55, "Pt": -0.7}, "charges_of_unlike_sites_e": {"Ni1": 0.18, "Ni2": 0.24, "Ni3": 0.23, "Ni4": 0.21, "Ni5": 0.24}, "mean_basin_volumes_Å3": {"Ni": 10.3, "Ir": 16.2, "Pt": 16.7}}, "ground_state": {"method": "r²SCAN", "program": "our DFT code", "energy_above_hull_meV_per_atom": 10, "magnetic_order": "ferromagnetic"}, "run_times": {"this_property": ["Our DFT code, r²SCAN single point with Bader charges (16 atoms, 1,176 k-points, spin-polarised): 2.4 min on 16 vCPUs (Intel Xeon)."]}}